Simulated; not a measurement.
{"formula": "AgMgCrF6", "space_group": "P-31c", "property": "dielectric response", "method": {"name": "r²SCAN+U (U = 1 eV on Cr) finite displacements for the vibrations and the Born charges, by forces and Berry phases, and HSE06 perturbation theory for the electronic permittivity, at 0 K, in its magnetic order", "program": "dft", "known_error": "In our tests of this method on magnetic insulators in which HSE06 gave a value, most of them with a U, the electronic permittivity was typically 5% from the measured one (12 crystals, whose mean errors reached 10%), and the static one typically 7% (15, many measured at room temperature, whose mean errors reached 21%)."}, "notes": ["Perturbation theory here doesn't take r²SCAN with spin, so the electronic permittivity is HSE06's, on the same structure.", "The indices and the reflectance, at normal incidence, hold well below the gap and above the vibrations, and the polarisability is by Clausius and Mossotti's relation. A single permittivity is a mean over directions, and the single index and the reflectance follow from the mean electronic permittivity. The principal indices are listed lowest first, and the birefringence is their spread.", "Tensors have x along a and y in the plane of a and b, and a Born tensor is that of the atom at its site's listed position, with a row for each direction of the field.", "The listed frequencies are harmonic, at Γ and transverse, with each degenerate set given once. Stability away from Γ wasn't calculated.", "The remaining notes are on the crystal's structure and ground state.", "In our tests on five chlorides and bromides, the gap in r²SCAN with a U was up to 1.5 eV too narrow. We have tested no fluoride, whose gap may be several eV too narrow.", "r²SCAN+U can choose the wrong magnetic order, or give one to a crystal that really has none."], "caution": "The crystal's structure or ground state is in some doubt; see the notes after the results.", "structure": {"cell": {"a": 5.214, "c": 10.305}, "sites": [["Ag", "2b", 0, 0, 0], ["Mg", "2c", "1/3", "2/3", 0.25], ["Cr", "2d", "2/3", "1/3", 0.25], ["F", "12i", 0.0106, 0.3743, 0.6487]], "relaxed_in": "r²SCAN+U (U = 1 eV on Cr)", "starting_structure": "a calculated one from the Alexandria database"}, "values": {"static_permittivity": 5.25, "electronic_permittivity": 2.25, "ionic_permittivity": 3.0, "refractive_index": 1.5, "principal_refractive_indices": [1.486, 1.507, 1.507], "birefringence": 0.021, "reflectance_below_the_gap": 0.04, "electronic_polarisability_Å3_per_formula_unit": 8.52, "static_permittivity_tensor": [[5.37, 0, 0], [0, 5.37, 0], [0, 0, 5.01]], "electronic_permittivity_tensor": [[2.27, 0, 0], [0, 2.27, 0], [0, 0, 2.21]], "born_charges_e": [{"site": "Ag", "mean": 1.38, "tensor": [[1.31, -0.05, 0], [0.05, 1.31, 0], [0, 0, 1.54]]}, {"site": "Mg", "mean": 2.01, "tensor": [[2.23, 0, 0], [0, 2.23, 0], [0, 0, 1.57]]}, {"site": "Cr", "mean": 3.01, "tensor": [[3.18, 0, 0], [0, 3.18, 0], [0, 0, 2.66]]}, {"site": "F", "mean": -1.07, "tensor": [[-1.03, -0.24, -0.05], [-0.3, -1.21, -0.44], [-0.09, -0.45, -0.96]]}], "infrared_active_frequencies_cm-1": [74, 90, 95, 141, 194, 215, 232, 302, 345, 391, 429, 440, 514, 526], "permittivity_that_each_adds": [0.0, 0.61, 0.86, 0.0, 0.01, 0.02, 0.12, 0.01, 0.07, 0.04, 0.09, 0.66, 0.26, 0.26], "other_optical_frequencies_cm-1": [53, 80, 110, 148, 188, 213, 215, 219, 238, 295, 340, 397, 413, 414, 424, 437, 509, 526, 526, 611], "highest_polar_longitudinal_frequency_cm-1": 616}, "ground_state": {"method": "r²SCAN+U", "program": "dft", "energy_above_hull_meV_per_atom": 32, "magnetic_order": "ferromagnetic", "kind_of_order_is_decided_in_this_method": false}, "notes_on_the_results": {"notes": ["Of the 3.00 that the ions add to the mean permittivity, 0.86 comes from the vibration at 95 cm⁻¹ (kinetic energy 63% Ag and 25% F), 0.66 from that at 440 cm⁻¹ (60% F and 32% Mg) and 0.61 from that at 90 cm⁻¹ (49% Ag and 44% F). The polar vibrations' mean frequency, weighted by what each adds and taken over inverse squares, is 129 cm⁻¹.", "The lowest optical vibration's kinetic energy is 61% F, 27% Cr and 12% Mg, and the highest one's 53% F, 36% Cr and 11% Mg.", "The structure's symmetry forbids piezoelectricity.", "For comparison, the crystal was relaxed again and calculated wholly in PBEsol, with a U of 2.8 eV on Cr. Its volume there is the same. Its gap on the k-mesh is then 2.70 eV. That gives a mean electronic permittivity of 2.59 and a static one of 5.89, with the lowest vibration at 49 cm⁻¹. That relaxation, and any run in PBEsol with phonons or Berry phases, count in this record's times, but not in its values.", "The remaining notes are on the crystal's structure and ground state.", "The magnetic order is undecided, since the lowest states are too close to rank with confidence.", "The gap depends on the order: in r²SCAN+U and on the same k-points, another state, with opposed spins and no net moment, has a gap that is 0.12 eV wider."]}, "run_times": {"this_property": ["r²SCAN+U finite-difference Γ-point phonons with their ground state (18 atoms, 48 k-points, spin-polarised): 3.4 min on 16 vCPUs (Intel Xeon).", "r²SCAN+U single point with Berry-phase polarisation (18 atoms, 75 k-points, spin-polarised): 23 s on 4 vCPUs (Intel Xeon).", "r²SCAN+U single point with Berry-phase polarisation, 9 runs (18 atoms, 75 k-points, spin-polarised): 21 to 38 s each on 16 vCPUs (Intel Xeon), summing to 4.3 min.", "HSE06 single point (18 atoms, 12 k-points, spin-polarised): 20 s on 16 vCPUs (Intel Xeon).", "HSE06 DFPT permittivity and Born charges with their ground state (18 atoms, 12 k-points, further k-points of its own for the field's response, spin-polarised): 5.1 min on 16 vCPUs (Intel Xeon).", "PBEsol+U single point, 2 runs (18 atoms, spin-polarised): 10 s (48 k-points) and 23 s (196 k-points) on 4 vCPUs (AMD EPYC).", "PBEsol+U relaxation (18 atoms, 48 k-points, spin-polarised, 4 steps): 14 s on 4 vCPUs (AMD EPYC).", "PBEsol+U single point with band energies, 3 runs (18 atoms, 196 k-points, spin-polarised): from 11 s (bands at 12 k-points) to 13 s (bands at 37 k-points) on 16 vCPUs (AMD EPYC), summing to 36 s.", "PBEsol+U DFPT Γ-point phonons, permittivity and Born charges with their ground state (18 atoms, 75 k-points, further k-points of its own for the field's response, spin-polarised): 84 s on 16 vCPUs (Intel Xeon).", "Together these used 4.1 vCPU-hours."]}}